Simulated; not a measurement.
{"formula": "Cr3Ir", "space_group": "Pm-3n", "property": "surface energy and work function", "of": {"face": "(1 1 0)", "terminations": ["Cr, with Cr at 0.84 Å and Ir at 1.68 Å beneath it as cut", "Cr, with Ir at 0.83 Å beneath it as cut"]}, "method": {"name": "r²SCAN on a slab", "program": "dft", "known_error": "In our r²SCAN tests on four faces of Fe and Ni, work functions were 0.25 to 1.0 eV too low, and Fe's mean surface energy matched measurement; other magnets' are untested."}, "notes": ["The slab was started in the crystal's magnetic order, and no other was tried at the face.", "The surface stress is rough: in our test on one face of a metal, it went from 0.8 to 1.9 N/m with the mesh and the thickness.", "The moments are sizes, for each element's outermost atoms, however deep those lie. Each is within a sphere whose radius is about 0.4 of its atom's shortest bond, so a change in that bond at the face changes the value by that alone.", "The cut breaks 44.8 Cr–Cr (2.36 to 2.90 Å) and 25.6 Cr–Ir (2.62 to 2.65 Å) bonds per nm², for the two new faces together.", "The slab's two sides differ, so its energy and stress are their means, and any pair of numbers is in the order of the terminations.", "The slab is bare and stoichiometric. A learned potential (PET-OMat) chose its cut and starting positions, from which r²SCAN relaxed it, with its middle held. A reconstruction may have been missed, and no other thickness was tried.", "The values leave out spin–orbit coupling.", "The remaining notes are on the crystal's structure and ground state.", "A real form can lie above another if it is made at high pressure or temperature. DFT can also misrank two forms, as r²SCAN puts rutile above anatase, and hcp Co above bcc.", "r²SCAN puts the magnetic metals Cr, Fe and Co too low in energy beside many of their compounds, so one that has been made can seem unstable, most of all where that element is among its competing phases.", "r²SCAN can give a metal moments that are too large, or that the real one lacks, and can choose the wrong order."], "caution": "The crystal's structure or ground state is in some doubt; see the notes after the results.", "values": {"mean_surface_energy_J_per_m2": 2.44, "work_function_eV": [4.09, 4.06], "mean_tensile_surface_stress_averaged_over_directions_N_per_m": -1.2, "outer_atoms_move_out_from_slab_middle_A": [{"Cr": {"least": -0.29, "greatest": -0.01}}, {"Cr": 0.0}], "moment_within_spheres_of_topmost_atoms_μB": [{"Cr": {"least": 2.71, "greatest": 3.07}}, {"Cr": 3.12}], "their_moment_within_spheres_in_the_crystal_μB": [{"Cr": 2.04}, {"Cr": 2.04}]}, "structure": {"cell": {"a": 4.716}, "sites": [["Cr", "6c", 0.25, 0, 0.5], ["Ir", "2a", 0, 0, 0]], "relaxed_in": "r²SCAN", "starting_structure": "a measured one from the Crystallography Open Database", "slab": {"atoms": 32, "thickness_A": 13.4, "surface_cell": {"a": 4.72, "b": 6.63, "gamma": 89.1}}}, "ground_state": {"method": "r²SCAN", "program": "dft", "energy_above_hull_meV_per_atom": 89, "magnetic_order": "antiferromagnetic"}, "notes_on_the_results": {"notes": ["Another cut of this face gives 2.44 J/m².", "The remaining notes are on the crystal's structure and ground state.", "Another structure of this formula, one built by analogy with a form of Mn₃Ir, in space group Cmcm, lies 7 meV per atom below the crystal.", "In its magnetic order, a distortion strains the crystal by up to 1.2%, which is averaged out in the structure that is given."]}, "run_times": {"this_property": ["The learned potential PET-OMat, first guess at the structure, which DFT may not use (8 atoms): 10 s on 4 vCPUs (AMD EPYC).", "The learned potential PET-OMat, screening and relaxations of candidate slabs, 3 runs (at most 96 atoms): from 47 s (1 face) to 1.8 min (8 faces) on 16 vCPUs, summing to 3.6 min.", "r²SCAN relaxation in a fixed cell, 6 runs (spin-polarised, cell with vacuum): from 15 min (32 atoms, 48 k-points, 6 steps) to 3.7 h (64 atoms, 24 k-points, 8 steps) on 16 vCPUs (AMD EPYC), summing to 7.6 h.", "r²SCAN single point, 10 runs (spin-polarised): from 3.1 min (8 atoms, 1,944 k-points) to 40 min (48 atoms, 81 k-points, cell with vacuum) on 16 vCPUs, summing to 2.9 h.", "r²SCAN single point, 2 runs (64 atoms, spin-polarised, cell with vacuum): 22 min (45 k-points) and 27 min (60 k-points) on 32 vCPUs (AMD EPYC).", "Together these used 195 vCPU-hours.", "These runs were for 6 cuts of its faces together."]}}